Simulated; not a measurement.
{"formula": "Ta2Te3S", "space_group": "P-1", "property": "orbital make-up of the electronic states", "method": {"name": "r²SCAN+rVV10, with Löwdin's projections of the states", "program": "our DFT code", "known_error": "In our tests on 61 crystals, our DFT code and VASP agreed within 0.05 eV on a centre and 1 point on a share nine times in ten, but another choice of orbitals often changes a share by 10 to 60% of itself, and typically moves a centre by 0.1 eV, or by 0.3 for an early metal's d and 0.7 for a metal's p."}, "notes": ["Our DFT code projects the states on free atoms' orbitals, made orthogonal by Löwdin's method, and our own script averages over energy, so counts and shares are approximate.", "A shell's centre is the mean energy of the middle 80% of its filled states, over all its element's atoms, and its marks are the means around their 10% and 90% points. Its count includes its share of the bonds, so a formally empty shell has one too.", "Energies are from the Fermi level, and states are counted down to −17 eV. A shell may have gaps between its marks, so its centre is a mean and needn't be a level. Weight in a distant band can pull a mark far out, and the centre too.", "Densities of states are of both spins, and are converged to about 5%, except beside narrow peaks and in dips. Those at the Fermi level are averaged over about 0.1 eV, so beside a steep edge they take in its tail.", "The rest of the states lies in shells that aren't named, such as most elements' outer s, or in no orbital, as between the atoms. Most metals' empty p shells aren't projected on, so their neighbours' counts and shares take in part of that weight.", "These states are calculated without spin–orbit coupling, which would split Ta 5d and Te 5p."], "caution": "The crystal's structure or ground state is in some doubt; see the notes after the results.", "structure": {"cell": {"a": 6.996, "b": 7.31, "c": 7.463, "alpha": 79.81, "beta": 117.84, "gamma": 115.18}, "sites": [["Ta", "2i", 0.0264, 0.4908, 0.3048], ["Ta", "2i", 0.4698, 0.5043, 0.6873], ["Te", "2i", 0.1916, 0.1879, 0.4048], ["Te", "2i", 0.2742, 0.7407, 0.0797], ["Te", "2i", 0.2363, 0.27, 0.926], ["S", "2i", 0.2726, 0.7347, 0.5891]], "relaxed_in": "r²SCAN+rVV10", "starting_structure": "a calculated one from the Open Quantum Materials Database"}, "values": {"filled_shells": {"Ta 5d": {"electrons_per_atom": 4.0, "centre_eV": -2.69, "lower_mark_eV": null, "upper_mark_eV": -0.3}, "Te 5s": {"electrons_per_atom": 1.8, "centre_eV": -11.21, "lower_mark_eV": -12.2, "upper_mark_eV": -7.2}, "Te 5p": {"electrons_per_atom": 4.2, "centre_eV": -2.81, "lower_mark_eV": -5.2, "upper_mark_eV": -0.8}, "S 3p": {"electrons_per_atom": 4.4, "centre_eV": -4.26, "lower_mark_eV": -5.7, "upper_mark_eV": -1.9}}, "states_at_the_fermi_level_per_eV_per_atom": 0.36, "mean_states_per_eV_per_atom_in_ranges_from_the_fermi_level": {"−1.5 to 0 eV": 0.66, "−0.3 to 0 eV": 0.62, "0 to 0.3 eV": 0.39, "0 to 1.5 eV": 0.38}, "shares_at_the_fermi_level_percent": {"Ta 5d": 59, "Te 5p": 30, "S 3p": 6, "Te 5s": 2, "the rest": 4}, "states_at_the_fermi_level_per_eV_per_atom_of_its_element": {"Ta 5d": 0.64, "Te 5s": 0.011, "Te 5p": 0.22, "S 3p": 0.13}}, "ground_state": {"method": "r²SCAN+rVV10", "program": "our DFT code", "energy_above_hull_meV_per_atom": 51, "magnetic_order": "none"}, "notes_on_the_results": {"notes": ["Part of Ta 5d lies far down, among the s bands, which pull its lower mark down to −7.7 eV, so that isn't given as a value.", "Within 1.5 eV of the Fermi level the density of states, per eV and atom and averaged over about 0.1 eV, is highest (0.94) at −0.40 eV. Within 1.5 eV of the Fermi level it is lowest (0.20) at +1.30 eV.", "The remaining notes are on the crystal's structure and ground state.", "The crystal's relaxation moved far from the starting structure."]}, "run_times": {"this_property": ["Our DFT code, r²SCAN+rVV10 single point with density of states (12 atoms, 6×6×6 k-mesh, 1,200-point k-mesh for the density of states): 85 s on 16 vCPUs (AMD EPYC)."]}}